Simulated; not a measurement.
{"formula": "La6FeNiIn2", "space_group": "I4mm", "property": "optical response and colour of a metal", "method": {"name": "r²SCAN", "program": "dft", "known_error": "In our tests on 21 metals, its reflectance near 633 nm missed the measured one by 4 percentage points in the median, but by 19 to 28 in copper, TiN and AuAl₂, and in an earlier test by 38 in VN."}, "notes": ["The spectrum is that of independent particles, without local fields or spin–orbit coupling. The free electrons' damping isn't calculated, but taken as 0.1 eV. The transitions between bands are smeared by 0.1 eV, and their lifetimes, which would smooth peaks and dips, are left out.", "A reflectance is a flat surface's at normal incidence, and the colour is that of its mirror reflection in daylight. They and ε are means over polarisations. The film is free-standing and has that mean ε, and the sunlight is AM1.5G. The sphere is far smaller than the wavelength, and a value for a range is a mean over photon energy. The dip is the lowest clear local minimum from 390 to 750 nm, and its place is only rough.", "r²SCAN misplaces the f levels of La, so the transitions from or to them are unreliable.", "The lowest plasmon is taken as the first energy at which ε₁ rises through zero with an ε₂ under 2, or under 5 if that zero is sharp. The strongest peak of energy loss can lie far higher. Over 8 eV ε₁ often grazes zero, so the plasmon can be many eV wide, and another zero could have counted. Its energy hasn't been tested against measurement.", "The remaining notes are on the crystal's structure and ground state.", "r²SCAN puts the magnetic metals Cr, Fe and Co too low in energy beside many of their compounds, so one that has been made can seem unstable, most of all where that element is among its competing phases."], "structure": {"cell": {"a": 7.527, "c": 10.649}, "sites": [["La", "2a", 0, 0, 0], ["La", "2a", 0, 0, 0.4847], ["La", "8c", 0.2474, 0.2474, 0.2397], ["Fe", "2a", 0, 0, 0.2186], ["Ni", "2a", 0, 0, 0.7421], ["In", "4b", 0, 0.5, 0.4876]], "relaxed_in": "r²SCAN", "starting_structure": "a calculated one from the Alexandria database"}, "values": {"unscreened_plasma_energy_of_free_electrons_eV": 3.68, "polarisation_of_plasmon_and_onset": "none, as they are those of the mean ε", "lowest_plasmon_eV": 10.41, "interband_onset_eV": null, "reflectance_percent": {"450 nm": 54, "550 nm": 53, "633 nm": 53, "650 nm": 53}, "permittivity_at_633_nm": {"ε1": -0.82, "ε2": 18}, "dip_in_reflectance": {"wavelength_nm": 400, "reflectance_percent": 43}, "interband_ε2": {"0.5 eV": 56, "0.75 eV": 51, "1 eV": 27, "1.25 eV": 22, "1.5 eV": 22, "2 eV": 17, "3 eV": 10, "5 eV": 6.8}, "plasmonic_quality_−ε1/ε2_at_633_nm": 0.05, "colour_CIELAB": {"L*": 78, "a*": -2, "b*": -1, "C*": 3}, "sunlight_absorbed_by_an_opaque_piece_percent": 42, "daylight_through_a_10_nm_film_percent": 24, "width_of_hyperbolic_range_eV": 0.0, "absorption_of_a_small_sphere_in_water_um2_per_um3": {"400 to 700 nm": 18, "700 to 1350 nm": 6.1}, "mean_interband_ε2_from_800_to_2500_nm": 34}, "ground_state": {"method": "r²SCAN", "program": "dft", "energy_above_hull_meV_per_atom": 124, "magnetic_order": "none"}, "notes_on_the_results": {"notes": ["The free electrons' plasma energy is 3.68 eV (3.7 across c and 3.6 along c). The mean ε₁ first rises through zero at 2.09 eV, but with an ε₂ of 17 that is too damped to count as a plasmon. The lowest zero that is sharp, or has little loss, is the plasmon at 10.41 eV.", "Up to 8 eV, the mean ε₂ of the transitions between bands has a local peak of 13 at 3.8 eV. It is already over 1 at 0.3 eV, the lowest energy that is looked at, so no onset is given. A clear window, in which it stays under 1 just above the plasmon, is looked for only where the plasmon lies under 5 eV.", "The absorption of a small sphere of it in water has no strong, clear peak between 0.5 and 5 eV, but rises to 74 μm² per μm³ by 5 eV. The sphere's plasmon needs ε₁ near −3.5 and a small ε₂.", "From 3.09 eV to 3.37 eV, ε₁ is negative for one polarisation and positive for another, and that is the widest of several such stretches. But to count as hyperbolic it has to be larger in size than ε₂ in both, and no such range is 0.05 eV wide. Within that stretch it comes nearest at 3.13 eV, where ε is 0.34 + 11i across c and −0.36 + 11i along c."]}, "run_times": {"this_property": ["r²SCAN single point with independent-particle optics (10 atoms, 200 k-points, 100-point k-mesh for the optics, 228 bands, k·p interpolation between the k-points): 2.8 min on 4 vCPUs (AMD EPYC)."]}}